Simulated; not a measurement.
{"formula": "Y4RhIr2", "space_group": "R-3m", "property": "Bader charges", "method": {"name": "r²SCAN, with Bader's analysis of the density", "program": "our DFT code", "known_error": "In our tests on over 100 crystals, our DFT code's and VASP's mean charges of an element differed by 0.01 e in the median, and by about 0.3 e at most, in perchlorates, where our DFT code's match a calculation with all the electrons."}, "notes": ["A Bader charge is not an oxidation state: in a salt it's usually smaller, and in an alloy it also counts how the atoms share the space.", "Our own script averages the atoms' charges, and gives any maximum of the density on a bond between two like atoms of a non-metal or metalloid to those atoms.", "Electrons between the atoms, as in an electride, count as an atom's unless the density has a maximum there.", "The values leave out spin–orbit coupling."], "values": {"mean_charges_e": {"Y": 1.58, "Rh": -1.42, "Ir": -2.45}, "mean_basin_volumes_Å3": {"Y": 15.9, "Rh": 23.8, "Ir": 34.8}}, "structure": {"cell": {"a": 4.802, "c": 23.571}, "sites": [["Y", "6c", 0, 0, 0.1257], ["Y", "6c", 0, 0, 0.3763], ["Rh", "3a", 0, 0, 0], ["Ir", "6c", 0, 0, 0.2503]], "relaxed_in": "r²SCAN", "starting_structure": "a calculated one from the Alexandria database"}, "ground_state": {"method": "r²SCAN", "program": "our DFT code", "energy_above_hull_meV_per_atom": 0, "magnetic_order": "none"}, "run_times": {"this_property": ["Our DFT code, r²SCAN single point with Bader charges (7 atoms, 500 k-points): 15 s on 4 vCPUs (AMD EPYC)."]}}